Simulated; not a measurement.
{"formula": "Sr2CrN3", "space_group": "P-1", "property": "effective masses", "method": {"name": "r²SCAN without spin–orbit coupling or phonons, as the bare bands' conductivity masses, averaged over each edge's carriers at 300 K", "program": "The DFT code and BoltzTraP2 26.3.1"}, "notes": ["A carrier's mass is the harmonic mean over directions.", "The distance to the next band is the least at one k-point, among the states within 0.1 eV of the edge.", "Coordinates of k are in the reciprocal axes of the conventional cell."], "caution": "Some of these results are doubtful; see the notes after them.", "values": {"electron_mass_mₑ": 1.6, "electron_masses_by_direction_mₑ": {"at 35° from the normal to the ab plane": 0.81, "at 17° from a": 2.1, "at 31° from the normal to the ac plane": 5.1}, "electron_density_of_states_mass_mₑ": 3.0, "effective_density_of_conduction_states_at_300_K_per_cm3": 1.3e+20, "conduction_bottom_at": "near k = (0.05, −0.19, 0.15)", "distance_to_the_next_conduction_band_eV": 0.57, "hole_mass_mₑ": 4.1, "hole_masses_by_direction_mₑ": {"at 30° from the normal to the ab plane": 2.2, "at 31° from the normal to the bc plane": 6.2, "at 30° from b": 8.3}, "hole_density_of_states_mass_mₑ": 7.6, "effective_density_of_valence_states_at_300_K_per_cm3": 5.3e+20, "valence_top_at": "near k = (0.17, 0.4, −0.06)", "distance_to_the_next_valence_band_eV": 1.09}, "structure": {"cell": {"a": 5.717, "b": 5.952, "c": 6.644, "alpha": 72.94, "beta": 67.99, "gamma": 64.38}, "sites": [["Sr", "2i", 0.084, 0.1851, 0.1699], ["Sr", "2i", 0.3417, 0.557, 0.3031], ["Cr", "2i", 0.3617, 0.0575, 0.6819], ["N", "2i", 0.1327, 0.3541, 0.7372], ["N", "2i", 0.3089, 0.9162, 0.4923], ["N", "2i", 0.4004, 0.8377, 0.909]], "relaxed_in": "r²SCAN", "starting_structure": "a measured one from the Crystallography Open Database"}, "ground_state": {"method": "r²SCAN", "program": "dft", "energy_above_hull_meV_per_atom": 0, "magnetic_order": "none"}, "notes_on_the_results": {"notes": ["The gap of these bands, 0.93 eV, is well under HSE06's with spin–orbit coupling, 1.95, but HSE06 can overstate the gaps of such compounds, so either may be the nearer.", "The remaining notes are on the crystal's structure and ground state.", "At its size, the gap in r²SCAN is typically 20 to 40% too narrow, by our tests, and can be under half the real one."], "on_the_method": {"known_error": "We have no test on bands as narrow as its holes', whose masses depend strongly on the functional, and whose real carriers often hop as small polarons."}}, "run_times": {"this_property": ["r²SCAN single point with band energies, 5 runs (12 atoms, 120 k-points): from 9 s (bands at 289 k-points) to 13 s (bands at 148 k-points) on 16 vCPUs, summing to 53 s.", "r²SCAN single point with band energies (12 atoms, 120 k-points, bands at 2 k-points): 11 s on 4 vCPUs (AMD EPYC).", "BoltzTraP2, band interpolation and Boltzmann transport (12 atoms, 3 bands, 662 irreducible k-points): 11 s on 4 vCPUs (Intel Xeon).", "Together these used 16 vCPU-minutes."]}}